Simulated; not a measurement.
{"film": "amorphous In–Zn oxide (In:Zn = 1:3)", "defect": "an oxygen vacancy", "method": "Plane-wave PAW DFT in VASP 6.6.1, with the potentials In_d, Ga_d_GW, Zn, O and H, at 450 eV, in a periodic amorphous cell of about 72 metal atoms, made self-consistent at the one k-point (¼, ¼, ¼). Each run begins with a rough one in PBEsol, which in a charged cell gives a BRMIX warning, as it starts from neutral atoms. Every run is a single point at a structure that r²SCAN relaxed in our DFT code, in a cell that a learned potential had quenched. A defect's structure is a minimum from a search about one site. It needn't be the lowest there, nor its charge the stable one. The cell has one defect for about 100 O, and a uniform background cancels any charge. Its O are matched to the perfect film's by the least movement, which also names any vacant site, and a distance from the defect is from the nearest of that site and its H. r²SCAN and LAK are meta-GGAs, and HSE06 is a screened hybrid. A shift is a core electron's binding energy, as XPS sees it, less its element's mean in the perfect cell. An initial-state shift has no hole, and is that of the depth of r²SCAN's 1s level, for the metals too. A shift with the hole comes from the cost in total energy of taking an electron from one atom's O 1s, In 3d, Ga 2p or Zn 2p shell and out of the cell, while the valence electrons relax, without spin, and the atoms and the other core electrons are held. That cost less the 1s level's depth is set against its mean over eight O, or two atoms of that metal, drawn at random from the perfect cell, and the difference is added to the initial-state shift. A defect's cell is aligned with the perfect one on the levels of the half of the atoms that lie furthest from the defect. The atoms described are any hydroxyl's O, the nearest metal to any H on metal and, where electrons are trapped, the nearby metal or pair of metals whose spheres gain most s electrons in r²SCAN. Beside an H, those must also match the metals that hold the electrons in our DFT code. If that leaves no O or no metal, the most changed one is added, which is that within 4 Å whose 1s level the defect moves most, up or down. In, Ga and Zn count as bonded to O within 2.65, 2.35 and 2.5 Å, and to H within 2.45, 2.2 and 2.25, and H to O within 1.3.", "film's_making": "The film is modelled by 7 cubic, periodic and stoichiometric cells of 153 atoms, with no surface and no hydrogen of their own. A learned potential cooled each from a melt, at 30 K/ps from 1,900 to 700 K, at no pressure. Most compositions were cooled more slowly, but those like this one then tend to crystallise. 3 more of this film's cells were dropped for beginning to crystallise. r²SCAN relaxed the cells to zero pressure, though a cube keeps a shear stress of about 1 GPa, and aged them: it put a vacancy (neutral, and +2) or a proton at each O, or a hydride beside each metal atom, relaxed, undid that and relaxed again, and kept any form that was over 0.04 eV lower with no O–O or metal–metal bond. A wider search can still find lower ones. A sputtered or ALD film isn't made so, and its structure may differ.", "known_errors": "An initial-state shift can have the wrong sign beside a defect: in our first 450 or so defects, r²SCAN's hole added 0.4 to 1.0 eV at a hydroxyl, and took 0.3 to 1.0 eV from a metal with trapped electrons, 0.2 ± 0.1 from a hydride's metal and 0.1 ± 0.2 from an O beside a vacancy. Beside a charged defect that was alone, with no free carriers, the shifts would be roughly 0.2 eV higher for each positive charge and lower for each negative one, which can be 100% of them, and that isn't added. The few drawn atoms leave the zero of the shifts with a hole unsure by about 0.04 eV, or 8% of a shift of 0.5 eV. In five defects' cells, a cutoff of 600 eV or four k-points moved r²SCAN's shifts by at most 0.01 eV, or 2% of their mean size. Between gases, such shifts were within about 5% of those of PySCF with all electrons, though each metal had only two or three gases. No larger cell was tried, and no second code has repeated a film.", "lab_check": "Against hydroxyls' measured O 1s shifts in eight crystalline hydroxides and oxyhydroxides, r²SCAN's were 14% (0.16 eV) off on average, mostly too small, which passes our bar of 25%. LAK's and HSE06's were 12% off. In amorphous InGaZnO₄, ZnGa₂O₄ and ZnAl₂O₄, seven separations of O 1s from a metal's line, less the same in that metal's own oxide, were 92% (0.23 eV) off in r²SCAN, which misses that bar, though the sources themselves scatter by 0.1 to 0.3 eV. The shifts of metal–metal bonds in GaSe and InSe had the right sign and were 33% too small, but are too few for a test. No shift at a vacancy or a hydride was checked.", "series": "XPS shifts: oxygen vacancies in amorphous In–Zn oxide (In:Zn = 1:3)", "cell": {"name": "cell 1, site 94", "atoms_with_no_defect": "In18 Zn54 O81", "side_Å": 12.35, "film's_density_g/cm³": 6.03}, "charge": "0", "metals_about_the_vacant_site_in_the_perfect_film": "In2Zn", "atoms_within_4_Å_of_the_defect_or_described_below,_by_their_numbers_in_this_cell,_xyz_in_Å": "the vacant site: 0.00 0.00 0.00; Zn 62: 0.88 0.21 -1.34; In 11: -0.82 1.46 0.90; In 7: 0.28 -1.36 1.81; Zn 46: -0.85 -2.23 -1.18; O 129: -1.56 -0.51 2.14; O 123: 0.01 -1.09 -2.48; O 135: 0.83 1.40 2.35; O 116: 2.25 -0.92 1.53; O 127: -0.15 -2.96 0.52; Zn 48: 2.46 1.13 1.42; O 94: 1.20 2.08 -1.91; O 113: -2.57 -1.65 -0.47; O 145: -2.87 1.34 0.25; O 90: 2.77 -0.73 -1.64; Zn 35: -3.12 0.04 -1.30; O 151: -0.81 3.42 -0.41; Zn 28: 3.29 -1.70 0.04; Zn 31: -3.03 -1.68 1.48; Zn 71: 2.13 3.17 -0.54; O 143: 3.57 1.79 -0.02", "about_this_form": ["In r²SCAN this form's highest filled level lies over the conduction edge or within 0.3 eV of it, so in a larger cell the band may take its electrons."], "atoms": [{"line": "O 1s of atom 129", "is": "the most changed O within 4 Å", "neighbours_(and_how_many_O_each_metal_has)": "Zn at 1.99 Å (4 O), In at 2.06 Å (4 O), In at 2.18 Å (5 O), In at 2.44 Å (5 O)", "from_the_defect_Å": 2.7, "in_the_perfect_film": "Zn at 1.98 Å (4 O), In at 2.10 Å (5 O), In at 2.13 Å (5 O), In at 2.40 Å (6 O)", "moved_from_there_Å": 0.1, "initial-state_shift_in_r²SCAN_eV": 0.05, "of_which_the_change_from_the_perfect_film_eV": 0.3, "shift_with_the_hole_eV": {"r²SCAN": -0.16, "LAK": -0.19, "HSE06": -0.19}}, {"line": "In 3d of atom 11", "is": "a metal with a share of the trapped electrons", "neighbours": "O at 2.16, 2.20, 2.27, 2.36 and 2.44 Å; nearest metal Zn at 3.07 Å", "from_the_defect_Å": 1.9, "in_the_perfect_film": "O at 2.09, 2.13, 2.16, 2.18, 2.32 and 2.40 Å; nearest metal Zn at 3.11 Å", "moved_from_there_Å": 0.22, "s_electrons_gained_in_r²SCAN": 0.1, "initial-state_shift_in_r²SCAN_eV": 0.27, "of_which_the_change_from_the_perfect_film_eV": 0.41, "shift_with_the_hole_eV": {"r²SCAN": -0.4, "LAK": -0.44, "HSE06": -0.53}}], "other_atoms_within_4_Å": {"columns": "the atom (and its neighbours), its distance from the defect in Å, its initial-state shift in r²SCAN, and the change in that from the perfect film, in eV", "rows": ["Zn 62 (3 O, was 4 O) 1.61 0.53 0.96", "In 7 (4 O, was 5 O) 2.28 0.28 0.59", "Zn 46 (4 O) 2.66 -0.07 0.25", "O 123 (Zn4) 2.71 -0.17 0.24", "O 135 (In2Zn2) 2.86 0.00 0.01", "O 116 (In2Zn2) 2.87 0.15 0.26", "O 127 (InZn3) 3.01 0.52 0.22", "Zn 48 (4 O) 3.06 0.17 0.09", "O 94 (Zn4) 3.07 0.22 0.03", "O 113 (Zn4) 3.09 0.20 0.09", "O 145 (In2Zn2) 3.18 0.12 0.00", "O 90 (Zn4) 3.30 0.39 -0.03", "Zn 35 (4 O) 3.38 0.19 0.01", "O 151 (In2Zn2) 3.54 0.14 -0.07", "Zn 28 (4 O) 3.70 -0.14 0.01", "Zn 31 (4 O) 3.77 -0.15 0.10", "Zn 71 (4 O) 3.86 0.47 0.01", "O 143 (InZn3) 4.00 -0.01 -0.03"]}, "initial-state_shifts_in_r²SCAN_of_the_cell's_80_O": {"mean_change_from_the_perfect_film_of_the_11_within_4_Å_eV": 0.09, "greatest_eV": {"here": 0.62, "at_the_same_sites_in_the_perfect_film": 0.66}, "number_over_+0.8_eV": {"here": 0, "at_the_same_sites_in_the_perfect_film": 0}}, "mean_seconds_for_one_hole_on_16_vCPUs,_with_the_last_two_starting_from_r²SCAN's_orbitals": {"the start in PBEsol": 202, "r²SCAN": 354, "LAK": 484, "HSE06": 1986}, "run_times": ["r²SCAN ground state, with core levels and field gradients, in VASP, 2 runs (152 to 153 atoms): 309 to 464 s each on 16 vCPUs (AMD EPYC).", "single points with a core hole in r²SCAN, then LAK, then HSE06, in VASP, 2 runs (152 atoms): 2,918 to 3,137 s each on 16 vCPUs (AMD EPYC).", "LAK ground state, with core levels and field gradients, in VASP (152 atoms): 747 s on 16 vCPUs (AMD EPYC).", "HSE06 ground state, with core levels and field gradients, in VASP (152 atoms): 2,242 s on 16 vCPUs (AMD EPYC)."]}